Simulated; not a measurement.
{"formula": "CuHgPO4", "space_group": "C2/m", "property": "orbital make-up of the electronic states", "method": {"name": "r²SCAN, with Löwdin's projections of the states", "program": "our DFT code", "known_error": "In our tests on 61 crystals, our DFT code and VASP agreed within 0.05 eV on a centre and 1 point on a share nine times in ten, but another choice of orbitals often changes a share by 10 to 60% of itself, and typically moves a centre by 0.1 eV, or by 0.3 for an early metal's d and 0.7 for a metal's p."}, "notes": ["Our DFT code projects the states on free atoms' orbitals, made orthogonal by Löwdin's method, and our own script averages over energy, so counts and shares are approximate.", "A shell's centre is the mean energy of the middle 80% of its filled states, over all its element's atoms, and its marks are the means around their 10% and 90% points. Its count includes its share of the bonds, so a formally empty shell has one too.", "What a shell has below the lowest energy that is counted, as in the 2s bands of N, O and F, is left out, so its count can be short.", "Energies are from the valence-band top, and states are counted down to −12 eV, or −17 for Hg 5d. A shell may have gaps between its marks, so its centre is a mean and needn't be a level. Weight in a distant band can pull a mark far out, and the centre too.", "The shares of the highest filled and the lowest empty state are means over any states that are degenerate with them. Those within 0.3 eV can differ, since a flatter band nearby can outweigh that state.", "The rest of the states lies in shells that aren't named, such as most elements' outer s, or in no orbital, as between the atoms. Most metals' empty p shells aren't projected on, so their neighbours' counts and shares take in part of that weight.", "These states are calculated without spin–orbit coupling, which would split Hg 5d.", "The remaining notes are on the crystal's structure and ground state.", "r²SCAN binds monovalent Cu in oxides too weakly against divalent Cu and the metal, by about 0.1 eV for each Cu atom in our test against measurement. So it makes Cu₂O unstable against CuO and Cu, though the real one is stable.", "r²SCAN can choose the wrong magnetic order, or give one to a crystal that really has none."], "caution": "The crystal's structure or ground state is in some doubt; see the notes after the results.", "structure": {"cell": {"a": 8.45, "b": 6.129, "c": 8.205, "beta": 114.79}, "sites": [["Cu", "4i", 0.1502, 0, 0.1711], ["Hg", "4i", 0.4438, 0, 0.6214], ["P", "4i", 0.2323, 0, 0.8429], ["O", "4i", 0.0336, 0, 0.7484], ["O", "4i", 0.2993, 0, 0.0478], ["O", "8j", 0.189, 0.3059, 0.2224]], "relaxed_in": "r²SCAN", "starting_structure": "a calculated one from the Alexandria database"}, "values": {"filled_shells": {"Cu 3d": {"electrons_per_atom": 9.2, "centre_eV": -2.1, "lower_mark_eV": -4.7, "upper_mark_eV": -0.6}, "Hg 5d": {"electrons_per_atom": 9.9, "centre_eV": -5.21, "lower_mark_eV": -6.6, "upper_mark_eV": -3.8}, "P 3p": {"electrons_per_atom": 1.1, "centre_eV": -5.51, "lower_mark_eV": -6.9, "upper_mark_eV": -2.4}, "O 2p": {"electrons_per_atom": 5.1, "centre_eV": -3.44, "lower_mark_eV": -7.1, "upper_mark_eV": -0.7}}, "shares_within_0.3_eV_of_the_valence_band_top_percent": {"O 2p": 60, "Cu 3d": 33, "Hg 5d": 1, "P 3p": 1, "the rest": 6}, "shares_within_0.3_eV_of_the_conduction_band_bottom_percent": {"Cu 3d": 63, "O 2p": 28, "P 3p": 1, "the rest": 8}, "shares_of_the_highest_filled_state_percent": {"O 2p": 63, "Cu 3d": 31, "Hg 5d": 1, "the rest": 4}, "shares_of_the_lowest_empty_state_percent": {"Cu 3d": 65, "O 2p": 24, "P 3p": 2, "the rest": 10}}, "ground_state": {"method": "r²SCAN", "program": "our DFT code", "energy_above_hull_meV_per_atom": 21, "magnetic_order": "antiferromagnetic"}, "notes_on_the_results": {"notes": ["The remaining notes are on the crystal's structure and ground state.", "Without a U, the gap in r²SCAN of a compound with moments on an open d shell can be several times too narrow."]}, "run_times": {"this_property": ["Our DFT code, r²SCAN single point with density of states (28 atoms, 60 k-points, 528-point k-mesh for the density of states, spin-polarised): 6.7 min on 16 vCPUs (Intel Xeon)."]}}